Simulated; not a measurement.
{"material": "amorphous Ge₂₂Sb₂₂Te₅₆", "family": "selector and phase-change alloys", "design": {"base": "Te", "second": "Ge", "second_percent": 22, "third": "Sb", "third_percent": 22, "fourth": null, "fourth_percent": 0}, "nominal_atomic_percent": {"Ge": 22.0, "Sb": 22.0, "Te": 56.0}, "method": "A learned potential (a NEP) cooled 6 melts of about 100 atoms (starting temperature 1200 K) at 0.7 to 6.3 K/ps, under 0.3 GPa, and another, PET-MAD, annealed them. r²SCAN+rVV10 then relaxed each glass's atoms and volume at 0 K. The melts were cooled under a load, which was chosen to bring six trial glasses near their measured densities. So fast a quench leaves more disorder than a real glass has, and the composition may really crystallise or unmix. The cells were relaxed in r²SCAN+rVV10 at one k-point, without spin, first by VASP and then more tightly by our DFT code, which moved a cell's atoms by up to 0.82 Å. The density, the neighbours, the spectrum and HSE06's levels are our DFT code's, of the cells as it left them. The moduli, the formation energy and any dielectric constant are VASP's, of the cells as VASP had left them. A cell counts as relaxed if no force is over 0.15 eV/Å. A learned potential proposes how the ions follow a strain or a field, and directions in which it slides are pinned. That can leave one cell's modulus a fifth too high. The moduli are Voigt's averages, an upper bound. Neighbours are counted within 0.4 Å of the sum of their covalent radii but not across four-membered rings, and their means are over the atoms. The mean bond length averages each kind of bond's median. The formation energy is from the elements' crystals and molecules, whose runs had their own cutoff and k-meshes, with no correction. The electrons' responses are plain r²SCAN's. The spectrum is our DFT code's, of independent electrons on a 2×2×2 mesh, with the empty bands raised by HSE06's shift. Tauc's line is fitted where α is 100,000 to 400,000 per cm. The index is at 1550 nm, from that spectrum alone. The index leaves out the defects' absorption, below the Tauc gap or under 0.25 eV in r²SCAN. A nearly gapless cell's index can be a fifth from the others'. In plain r²SCAN the mean gap of the cells is 0.51 eV at Γ, but 0.38 eV on the spectrum's mesh, so a gap at Γ can overstate a cell's band gap.", "check_against_measurements": {"summary": "Against measurements on chalcogenide films and glasses, this method's mean error, and its root-mean-square error in a change, were: density 3% low and 4% (32 cases, and 1 with no value); Young's modulus 14% low and 20% (32 cases); index 7% high and 11% (18 cases); dielectric constant κ 4% high and 24% (8 cases, and 2 with no value); Tauc gap 22% low and 29% (27 cases). Over amorphous materials of all sorts, they were 1% high and 2% for 50 bond lengths, and 1% high and 13% for 53 coordination numbers. Between like materials the Tauc gap did no better than predicting no change. There were too few cases to judge dielectric constant κ. No formation energy or thermal conductivity was compared. The check didn't have our DFT code's relaxation, spectra and levels, so the errors with those are untested.", "properties": {"density": {"bar": "met", "least_change_taken_as_resolved": "10%"}, "Young's modulus": {"bar": "missed, with an error in a change of 20%, against a bar of 13% and 44% for predicting no change", "least_change_taken_as_resolved": "22%"}, "refractive index": {"bar": "missed, with an error in a change of 11%, against a bar of 3.5% and 22% for predicting no change", "least_change_taken_as_resolved": "13%"}, "mean bond length": {"bar": "missed, with an error in a change of 2.7% among films, against a bar of 2% and 22% for predicting no change", "least_change_taken_as_resolved": "4%"}, "mean coordination number": {"bar": "missed, with an error in a change of 13% (15% among films), against a bar of 10% and 69% for predicting no change", "least_change_taken_as_resolved": "17%"}}, "failed": {"Tauc gap, between like materials": "an error in a change of 29%, against a bar of 9% and 24% for predicting no change"}}, "caution": "Some of these results are doubtful; see the notes after them.", "density_g_per_cm3": {"mean": 5.706, "standard_error": 0.019, "cells": 5}, "youngs_modulus_gpa": null, "refractive_index": {"mean": 4.98, "standard_error": 0.089, "cells": 5}, "static_dielectric_constant": {"mean": 41.949, "standard_error": 0.864, "cells": 3}, "tauc_gap_ev": {"mean": 0.583, "standard_error": 0.041, "cells": 5}, "mean_coordination": {"mean": 2.768, "standard_error": 0.022, "cells": 5}, "mean_bond_length_angstrom": {"mean": 2.805, "standard_error": 0.005, "cells": 5}, "formation_energy_ev_per_atom": {"mean": 0.032, "standard_error": 0.002, "cells": 5}, "reuss_lower_bound_on_youngs_modulus_gpa": null, "neighbours": {"Ge": {"Ge": {"number": 0.182, "median_distance_angstrom": 2.552}, "Sb": {"number": 0.227, "median_distance_angstrom": 2.722}, "Te": {"number": 2.945, "median_distance_angstrom": 2.737}}, "Sb": {"Ge": {"number": 0.227, "median_distance_angstrom": 2.722}, "Sb": {"number": 0.291, "median_distance_angstrom": 2.918}, "Te": {"number": 2.745, "median_distance_angstrom": 2.888}}, "Te": {"Ge": {"number": 1.157, "median_distance_angstrom": 2.737}, "Sb": {"number": 1.079, "median_distance_angstrom": 2.888}, "Te": {"number": 0.107, "median_distance_angstrom": 2.804}}}, "spectrum": {"note": "Near and below the gap it includes the defect states that so fast a quench leaves. There one cell's transition can dominate, and so coarse a mesh can exaggerate it. Points that those lowest transitions dominate are left out.", "photon_energy_ev": [0.1, 1.1, 1.6, 2.1, 2.6, 3.1, 3.6], "epsilon_2": [0.0, 10.195, 17.08, 20.254, 20.912, 18.708, 15.599]}, "each_cells_hse06_gap_between_levels_at_gamma_ev": [0.449, 0.724, 0.934, 0.781, 0.769], "hse06_shift_of_the_spectrum_ev": 0.259, "each_cells_refractive_index": [4.929, 5.007, 4.672, 5.089, 5.202], "notes_on_the_results": {"why_null": "Values of youngs_modulus_gpa and reuss_lower_bound_on_youngs_modulus_gpa that aren't known to be sound are left out.", "remarks": ["4 of the 6 melts showed Bragg peaks at first, and ended amorphous only when cooled again, faster.", "1 of the 6 melts ended with crystallites or stacked layers, and is left out.", "Cell 1 gave no response to a field. As VASP had left it, its gap in r²SCAN is under 0.25 eV, which is too narrow for a finite field.", "HSE06's highest filled and lowest empty levels at Γ may be a defect's.", "HSE06's shift is how much further apart it puts the six levels on each side of the gap, on average, than r²SCAN does.", "Tauc's line is fitted to the cells' mean r²SCAN spectrum of independent electrons, raised by HSE06's shift, where α is 100,000 to 400,000 cm⁻¹.", "The cells that have a spectrum have a mean density of 5.706 g/cm³.", "These cells' mean spectrum absorbs at the index's wavelength (α is about 30,000 cm⁻¹), so that figure is the real part."]}, "run_times": ["melt and quench on a learned NEP in LAMMPS, and an anneal on PET-MAD-S 1.6, 6 runs (100 atoms): 814 to 1,649 s each on 4 vCPUs (AMD EPYC).", "r²SCAN+rVV10 relaxation in our DFT code, 5 runs (100 atoms): 88 to 176 s each on 8 vCPUs (AMD EPYC, Intel Xeon).", "r²SCAN optical spectrum and HSE06 levels in our DFT code, 5 runs (100 atoms): 126 to 238 s each on 16 vCPUs (AMD EPYC, Intel Xeon)."]}